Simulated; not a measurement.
{"formula": "YHf3Al8", "space_group": "R3m", "property": "optical response and colour of a metal", "method": {"name": "r²SCAN", "program": "dft", "known_error": "In our tests on 21 metals, its reflectance near 633 nm missed the measured one by 4 percentage points in the median, but by 19 to 28 in copper, TiN and AuAl₂, and in an earlier test by 38 in VN."}, "notes": ["The spectrum is that of independent particles, without local fields or spin–orbit coupling. The free electrons' damping isn't calculated, but taken as 0.1 eV. The transitions between bands are smeared by 0.1 eV, and their lifetimes, which would smooth peaks and dips, are left out.", "A reflectance is a flat surface's at normal incidence, and the colour is that of its mirror reflection in daylight. They and ε are means over polarisations. The film is free-standing and has that mean ε, and the sunlight is AM1.5G. The sphere is far smaller than the wavelength, and a value for a range is a mean over photon energy.", "The lowest plasmon is taken as the first energy at which ε₁ rises through zero with an ε₂ under 2, or under 5 if that zero is sharp. The strongest peak of energy loss can lie far higher. Over 8 eV ε₁ often grazes zero, so the plasmon can be many eV wide, and another zero could have counted. Its energy hasn't been tested against measurement."], "structure": {"cell": {"a": 5.322, "c": 26.162}, "sites": [["Y", "3a", 0, 0, 0], ["Hf", "3a", 0, 0, 0.1266], ["Hf", "3a", 0, 0, 0.5007], ["Hf", "3a", 0, 0, 0.6223], ["Al", "3a", 0, 0, 0.3121], ["Al", "3a", 0, 0, 0.8129], ["Al", "9b", 0.1662, 0.8338, 0.3979], ["Al", "9b", 0.1676, 0.8324, 0.8944]], "relaxed_in": "r²SCAN", "starting_structure": "a calculated one from the Alexandria database"}, "values": {"unscreened_plasma_energy_of_free_electrons_eV": 2.56, "polarisation_of_plasmon_and_onset": "none, as they are those of the mean ε", "lowest_plasmon_eV": 16.02, "interband_onset_eV": null, "reflectance_percent": {"450 nm": 59, "550 nm": 62, "633 nm": 59, "650 nm": 59}, "permittivity_at_633_nm": {"ε1": 6.2, "ε2": 33}, "interband_ε2": {"0.5 eV": 49, "0.75 eV": 41, "1 eV": 35, "1.25 eV": 32, "1.5 eV": 35, "2 eV": 34, "3 eV": 18, "5 eV": 11}, "colour_CIELAB": {"L*": 82, "a*": -1, "b*": 2, "C*": 2}, "sunlight_absorbed_by_an_opaque_piece_percent": 41, "daylight_through_a_10_nm_film_percent": 13, "width_of_hyperbolic_range_eV": 0.0, "absorption_of_a_small_sphere_in_water_um2_per_um3": {"400 to 700 nm": 11, "700 to 1350 nm": 3.2}, "mean_interband_ε2_from_800_to_2500_nm": 37}, "ground_state": {"method": "r²SCAN", "program": "dft", "energy_above_hull_meV_per_atom": 30, "magnetic_order": "none"}, "notes_on_the_results": {"notes": ["The free electrons' plasma energy is 2.56 eV (2.6 across c and 2.5 along c). The mean ε₁ first rises through zero at 0.44 eV, but with an ε₂ of 62 that is too damped to count as a plasmon. The lowest zero that is sharp, or has little loss, is the plasmon at 16.02 eV.", "The mean ε₂ of the transitions between bands is already over 1 at 0.3 eV, the lowest energy that is looked at, so no onset is given. A clear window, in which it stays under 1 just above the plasmon, is looked for only where the plasmon lies under 5 eV.", "The absorption of a small sphere of it in water has no strong, clear peak between 0.5 and 5 eV, but rises to 46 μm² per μm³ by 5 eV. The sphere's plasmon needs ε₁ near −3.5 and a small ε₂.", "From 3.78 eV to 3.84 eV, ε₁ is negative for one polarisation and positive for another. But to count as hyperbolic it has to be larger in size than ε₂ in both, and no such range is 0.05 eV wide. Within that stretch it comes nearest at 3.80 eV, where ε is 0.09 + 16i across c and −0.42 + 16i along c."]}, "run_times": {"this_property": ["r²SCAN single point with independent-particle optics (12 atoms, 256 k-points, 141 bands, k·p interpolation between the k-points): 98 s on 4 vCPUs (AMD EPYC)."]}}